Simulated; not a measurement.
{"formula": "LaRhSbO", "space_group": "P4/nmm", "property": "orbital make-up of the electronic states", "method": {"name": "r²SCAN, with Löwdin's projections of the states", "program": "our DFT code", "known_error": "In our tests on 61 crystals, our DFT code and VASP agreed within 0.05 eV on a centre and 1 point on a share nine times in ten, but another choice of orbitals often changes a share by 10 to 60% of itself, and typically moves a centre by 0.1 eV, or by 0.3 for an early metal's d and 0.7 for a metal's p."}, "notes": ["Our DFT code projects the states on free atoms' orbitals, made orthogonal by Löwdin's method, and our own script averages over energy, so counts and shares are approximate.", "A shell's centre is the mean energy of the middle 80% of its filled states, over all its element's atoms, and its marks are the means around their 10% and 90% points. Its count includes its share of the bonds, so a formally empty shell has one too.", "What a shell has below the lowest energy that is counted, as in the 2s bands of N, O and F, is left out, so its count can be short.", "Energies are from the Fermi level, and states are counted down to −12 eV, or −17 for Sb 5s. A shell may have gaps between its marks, so its centre is a mean and needn't be a level. Weight in a distant band can pull a mark far out, and the centre too.", "Densities of states are of both spins, and are converged to about 5%, except beside narrow peaks and in dips. Those at the Fermi level are averaged over about 0.1 eV, so beside a steep edge they take in its tail.", "The rest of the states lies in shells that aren't named, such as most elements' outer s, or in no orbital, as between the atoms. Most metals' empty p shells aren't projected on, so their neighbours' counts and shares take in part of that weight.", "The d shell of La is wide enough to take in part of the neighbours' states, so its weight in the filled states and at the Fermi level can be too high.", "The f shell of La is empty in the free atom, so its count is mixed in from other states, and its weight in the filled states and at the Fermi level depends much on the projection.", "These states are calculated without spin–orbit coupling, which would split Sb 5p."], "values": {"filled_shells": {"La 5d": {"electrons_per_atom": 1.4, "centre_eV": -4.59, "lower_mark_eV": -6.7, "upper_mark_eV": -1.7}, "La 4f": {"electrons_per_atom": 0.2, "centre_eV": -3.63, "lower_mark_eV": -5.1, "upper_mark_eV": -0.7}, "Rh 4d": {"electrons_per_atom": 8.4, "centre_eV": -3.07, "lower_mark_eV": -5.0, "upper_mark_eV": -1.6}, "Sb 5s": {"electrons_per_atom": 1.6, "centre_eV": -10.41, "lower_mark_eV": -11.0, "upper_mark_eV": -6.7}, "Sb 5p": {"electrons_per_atom": 3.4, "centre_eV": -3.83, "lower_mark_eV": -5.5, "upper_mark_eV": -1.3}, "O 2p": {"electrons_per_atom": 4.7, "centre_eV": -4.59, "lower_mark_eV": -5.3, "upper_mark_eV": -3.7}}, "states_at_the_fermi_level_per_eV_per_atom": 0.52, "mean_states_per_eV_per_atom_in_ranges_from_the_fermi_level": {"−1.5 to 0 eV": 0.21, "−0.3 to 0 eV": 0.3, "0 to 0.3 eV": 0.71, "0 to 1.5 eV": 0.48}, "shares_at_the_fermi_level_percent": {"Rh 4d": 52, "Sb 5p": 26, "La 5d": 10, "La 4f": 4, "O 2p": 2, "the rest": 6}, "states_at_the_fermi_level_per_eV_per_atom_of_its_element": {"La 5d": 0.2, "La 4f": 0.079, "Rh 4d": 1.08, "Sb 5s": 0.004, "Sb 5p": 0.54, "O 2p": 0.043}}, "structure": {"origin_choice": 2, "cell": {"a": 4.227, "c": 9.031}, "sites": [["La", "2c", 0.25, 0.25, 0.3726], ["Rh", "2a", 0.75, 0.25, 0], ["Sb", "2c", 0.25, 0.25, 0.835], ["O", "2b", 0.75, 0.25, 0.5]], "relaxed_in": "r²SCAN", "starting_structure": "a calculated one from the Alexandria database"}, "ground_state": {"method": "r²SCAN", "program": "our DFT code", "energy_above_hull_meV_per_atom": 0, "magnetic_order": "none"}, "notes_on_the_results": {"notes": ["Within 1.5 eV of the Fermi level the density of states, per eV and atom and averaged over about 0.1 eV, is highest (0.74) at +0.10 eV. It stays above half of that from −0.08 to +1.03 eV. Within 1.5 eV of the Fermi level it is lowest (0.12) at the upper end of that range."]}, "run_times": {"this_property": ["Our DFT code, r²SCAN single point with density of states (8 atoms, 324 k-points, 2,048-point k-mesh for the density of states): 17 s on 16 vCPUs (AMD EPYC)."]}}